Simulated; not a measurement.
{"formula": "K2Ag2GeBr6", "space_group": "C2/m", "property": "electric field gradients and quadrupole couplings", "method": {"name": "r²SCAN+rVV10", "program": "dft", "known_error": "In our tests on 74 crystals, 83 quadrupole couplings of various elements lay typically 10% from the measured ones, and within 25% four times in five, though small ones can be far off."}, "notes": ["The gradients are for atoms at rest. Vzz is the tensor's principal value of largest size. A coupling is the size of eQVzz/h, for the isotope's tabulated quadrupole moment Q (Stone, IAEA, INDC(NDS)-0833, 2021). A site's number counts its element's sites in the structure's order.", "The remaining notes are on the crystal's structure and ground state.", "r²SCAN+rVV10 puts Cu's and Ag's filled d levels too high, so such a compound's gap is typically 1 to 2 eV too narrow, and can close."], "caution": "Some of these results are doubtful; see the notes after them.", "structure": {"cell": {"a": 14.28, "b": 7.595, "c": 7.309, "beta": 120.18}, "sites": [["K", "4i", 0.2471, 0, 0.6849], ["Ag", "4i", 0.4218, 0, 0.2864], ["Ge", "2a", 0, 0, 0], ["Br", "4i", 0.214, 0, 0.0903], ["Br", "8j", 0.0629, 0.2523, 0.3178]], "relaxed_in": "r²SCAN+rVV10", "starting_structure": "a calculated one from the Alexandria database"}, "values": {"sites": {"K": {"Vzz_1e21_V_per_m2": -0.66, "asymmetry": 0.11, "isotope": "39K", "quadrupole_coupling_size_MHz": 0.967, "highest_NQR_line_MHz": 0.484}, "Ag": {"Vzz_1e21_V_per_m2": 11.1, "asymmetry": 0.59}, "Ge": {"Vzz_1e21_V_per_m2": 2.57, "asymmetry": 0.2, "isotope": "73Ge", "quadrupole_coupling_size_MHz": 12.2, "highest_NQR_line_MHz": 2.02}, "Br1": {"Vzz_1e21_V_per_m2": 29.6, "asymmetry": 0.12, "Vzz_axis": "along its bonds to Ag and Ge", "isotope": "79Br", "quadrupole_coupling_size_MHz": 221, "highest_NQR_line_MHz": 111}, "Br2": {"Vzz_1e21_V_per_m2": 17.9, "asymmetry": 0.92, "Vzz_axis": "at 37° to its shortest bond (to Ag)", "isotope": "79Br", "quadrupole_coupling_size_MHz": 133, "highest_NQR_line_MHz": 75.5}}}, "ground_state": {"method": "r²SCAN+rVV10", "program": "dft", "energy_above_hull_meV_per_atom": 82, "magnetic_order": "none"}, "notes_on_the_results": {"notes": ["By Löwdin's projections, Br1's p orbital along the axis of Vzz holds 1.66 electrons, and the two across it 1.94 each on average; Br2's p orbital along the axis of Vzz holds 1.72 electrons, and the two across it 1.90 each on average. These counts move charge from anions to cations, so they compare only between sites with like neighbours, and to about 0.03 electron. In our tests such counts followed large changes of a gradient, but not always those of about 10%.", "Where the asymmetry is near 1, Vzz's sign and axis say little."]}, "run_times": {"this_property": ["r²SCAN+rVV10 single point with electric field gradients (11 atoms, 120 k-points): 13 s on 16 vCPUs (Intel Xeon).", "r²SCAN+rVV10 single point (11 atoms, 120 k-points): 15 s on 16 vCPUs (Intel Xeon).", "Together these used 7.5 vCPU-minutes."]}}